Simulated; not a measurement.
{"formula": "InTe", "space_group": "R-3m", "property": "point defect", "of": {"defect": "F on Te's site"}, "method": {"name": "DD-RSH-CAM supercell at one k-point, with the atoms held where r²SCAN+rVV10 left them after a search in PBEsol, and corrected for its size", "program": "VASP 6.6.1, with our DFT code for the band gap and the permittivities, our DFT code for the step to the valence-band top, and pydefect 0.10.1 for the correction", "known_error": "Seventeen donors' levels were 0.19 eV from measured ones on average, but the six deeper than 0.1 eV were 0.4 off and the worst 1.7. Any check of this hybrid's levels against measurement, here or in the notes, used r²SCAN's step from the supercell's highest filled level to the valence-band top. None was repeated with the hybrid's own step, which is used here. That step is calculated in our DFT code, and is taken to be the same in VASP."}, "notes": ["Charges from +1 to −1 were calculated, in a supercell of 48 atoms whose images lie 12.7 Å apart. There, at one mean-value k-point, away from Γ, VASP relaxed ten defect structures with PBEsol, and then, with r²SCAN+rVV10, the best at each charge that the defect held. A relaxation stops, often at its first step in the second functional, once it is predicted to gain under 4 meV more in the first or 8 meV in the second, and that gain is counted. One that runs out of steps may have up to 50 meV left. The size correction (after Kumagai and Oba) uses a static permittivity of 8.7 to 11.7 by axis.", "Only the nearest neighbours are listed, so longer bonds may be left out.", "The remaining notes are on the crystal's structure and ground state.", "Without spin–orbit coupling, a narrow gap in r²SCAN+rVV10 of a compound of Sb, Te, Hg or Tl can be too wide as well as too narrow."], "values": {"host_band_gap_eV": 1.17, "stable_charges": [1, -1], "transition_levels": [{"charges": "+1/-1", "above_valence_band_eV": 0.41, "below_conduction_band_eV": 0.76}]}, "structure": {"cell": {"a": 4.317, "c": 26.71}, "sites": [["In", "6c", 0, 0, 0.052], ["Te", "6c", 0, 0, 0.2298]], "relaxed_in": "r²SCAN+rVV10", "starting_structure": "a calculated one from the Alexandria database"}, "ground_state": {"method": "r²SCAN+rVV10", "program": "our DFT code", "energy_above_hull_meV_per_atom": 0, "magnetic_order": "none"}, "notes_on_the_results": {"notes": ["VASP then ran DD-RSH-CAM on three of the defect's structures and on the perfect cell, with the atoms held. Those are the states that were stable in r²SCAN or might become so, and the hybrid hasn't tested any other charge. The valence-band top is the perfect cell's highest level, moved by DD-RSH-CAM's own step from its k-point to the true top, and the gap of 1.2 eV is DD-RSH-CAM's by our DFT code. These values leave out spin–orbit coupling, which narrows the ground state's gap by 0.10 eV. The step from the perfect cell's highest filled level to the valence-band top is 0.22 eV, by two DD-RSH-CAM runs in our DFT code on r²SCAN+rVV10's structures: the perfect supercell at its one k-point, and the crystal's own cell on a k-mesh. Having only one k-point shifts that level, usually downwards through the exact exchange, and counting the step from it cancels that error. DD-RSH-CAM's share of exact exchange falls from 100% at short range to 12% at long range, which is the inverse of the crystal's electronic permittivity, and is half way between at 0.4 Å.", "As the Fermi level rises through the gap, the defect's charge goes from +1 to −1. (+1/−1) lies 0.41 eV above the valence-band top and 0.76 eV below the conduction-band bottom. It takes more than one electron at once (negative U), and there the charge 0 lies 0.14 eV higher.", "Counting from the valence-band top, the study from r²SCAN+rVV10's energies, in HSE06's gap of 1.0 eV, has (+1/−1) at 0.27 eV. That puts (+1/−1) 0.68 eV below HSE06's conduction-band bottom.", "At a charge of +1, it has 3 In at 2.36 to 2.45 Å, where Te had 3 In at 2.85 Å, and lies 1.1 Å off the site. At a charge of −1, it has 2 In at 2.13 to 2.28 Å, where Te had 3 In at 2.85 Å (of which 1 In is now 3.18 Å away), and lies 1.3 Å off the site, and 2 In atoms have moved 0.7 Å towards the defect's site."]}, "run_times": {"this_property": ["Our DFT code, r²SCAN DFPT permittivity and Born charges with their ground state (4 atoms, 338 k-points, further k-points of its own for the field's response): 43 s on 16 vCPUs (AMD EPYC).", "Our DFT code, RPA@r²SCAN dielectric matrix at one q-point with its ground state (4 atoms, 4 k-points, 1,290 empty bands, 150 eV screening cutoff): 7 s on 16 vCPUs (AMD EPYC).", "Our DFT code, DD-RSH-CAM single point (4 atoms, 100 k-points): 6.2 min on 16 vCPUs (Intel Xeon).", "Our DFT code, DD-RSH-CAM's screened stand-in single point with band energies (4 atoms, 100 k-points, bands at 2 k-points): 7.8 min on 16 vCPUs (Intel Xeon).", "Our DFT code, r²SCAN single point, 2 runs (4 atoms): 5 s (81 k-points) and 7 s (338 k-points) on 4 vCPUs (AMD EPYC).", "Our DFT code, r²SCAN single point with band energies, 2 runs (4 atoms, 196 k-points): 7 s (bands at 9 k-points) and 9 s (bands at 88 k-points) on 4 vCPUs (AMD EPYC).", "Our DFT code, HSE06 single point with band energies (4 atoms, 100 k-points, bands at 2 k-points): 6.8 min on 16 vCPUs (AMD EPYC).", "Our DFT code, r²SCAN single point with band energies (4 atoms, 196 k-points, bands at 4 k-points): 7 s on 4 vCPUs (AMD EPYC).", "Our DFT code, r²SCAN DFPT Γ-point phonons, permittivity and Born charges with their ground state (4 atoms, 338 k-points, further k-points of its own for the field's response): 43 s on 16 vCPUs (AMD EPYC).", "pydefect, finite-size charge corrections, 11 runs: 1 to 3 s each on 4 vCPUs (AMD EPYC), summing to 23 s.", "Our DFT code, DD-RSH-CAM single point of the perfect supercell for the step to the valence-band top (48 atoms, 1 k-point): 38 s on 16 vCPUs (Intel Xeon).", "Our DFT code, DD-RSH-CAM single point with band edges for the step to the valence-band top (4 atoms, 147 k-points): 17 s on 16 vCPUs (Intel Xeon).", "Its runs, timed or not, include those on the perfect crystal, and the semilocal search for the defect's structures."]}}